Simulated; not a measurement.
{"material": "amorphous SiO₂/largely crystalline HfO₂ with an oxide layer of 75% Ge and 25% Sr", "family": "dipole layers between amorphous silica and largely crystalline hafnia", "design": {"dopant": "Ge", "codopant": "Sr", "share": 25}, "added_cations_1e14_per_cm2": {"Ge": 5.44, "Sr": 1.81}, "method": "Learned potentials made this structure. NEP89 quenched the two films, and PET-MAD relaxed them, and then, with every mass set to 25 u, melted the middle of the stack at 5000 K, held it at 3200 K for 4.5 ps, cooled it to 1400 K in 9 ps and then to 100 K, and relaxed it. r²SCAN at 500 eV (PAW, Γ point, dipole correction) then relaxed it for up to 12 steps, towards 0.12 eV/Å. Atoms tagged 0 stayed where the potentials put them, and those tagged 2 moved as one body. The undoped stacks' and crystalline oxides' values were calculated beforehand in the DFT code, with the same PAW files. A threshold shift is the vacuum step of a blank, which is the same stack with a layer of HfO₂, less this stack's.", "check_against_measurements": "This method missed its check: for six elements, differences between mean shifts were 0.32 V off, where 0.25 was allowed and predicting no change gives 0.44. That supports a large change's direction, and not its size. The other quantities are unchecked. No measured shift was compared for Ge. Measured with Sr alone, in other stacks: the most negative of five caps of unknown dose (Kirsch et al., Applied Physics Letters, 2008), whose shifts were 0.25 to 0.6 V in size (Sivasubramani et al., VLSI Symposium 2007).", "limits": "There is no silicon channel, gate metal or fixed charge, and the layer was put at the interface by hand. The potentials have no explicit long-range electrostatics. PET-MAD's energies favour large dipoles more than r²SCAN's do, so it probably exaggerates differences between layers. The slab's free faces can set its gap. The melt's height is fixed by an assumed volume for each oxide, which the added thickness mostly repeats.", "note": "This is one small glass. Its step scatters from glass to glass by 0.6 to 1.2 V, depending on the layer, so only the mean of many is a prediction. A state's shares are as the DFT code divides it among the atoms, and another division would give other shares.", "zero_of_the_shifts": "The blank only adds HfO₂ to HfO₂, which should shift nothing, yet its vacuum step lies 0.26 ± 0.05 V from that of the stack with no layer, for an unknown cause. So the zero of these shifts is unsure by about that much, and those from the blank were mostly more negative than the measured ones.", "threshold_shift_of_all_cells_V": {"mean": -0.5, "standard_error": 0.07, "cells": 128, "mean_from_the_stack_with_no_layer": -0.235}, "r2SCAN": {"vacuum_step_hafnia_less_silica_eV": 0.309, "slab_gap_eV": 3.01, "highest_filled_state_shares": {"O": 0.95, "Si": 0.0, "Hf": 0.05, "Ge": 0.0, "Sr": 0.0}, "lowest_empty_state_shares": {"O": 0.58, "Si": 0.14, "Hf": 0.01, "Ge": 0.25, "Sr": 0.02}, "threshold_shift_V": -1.083, "largest_force_left_eV_per_angstrom": 0.059, "dopants": {"Ge": {"effective_coordination_number": 4.09, "oxygen_bond_angstrom": 1.77, "share_of_its_oxygens_on_Si": 0.48, "share_of_its_oxygens_on_Hf": 0.33}, "Sr": {"effective_coordination_number": 5.95, "oxygen_bond_angstrom": 2.575, "share_of_its_oxygens_on_Si": 0.31, "share_of_its_oxygens_on_Hf": 0.46}}, "Si_O_Si_bridges": 40, "oxygens_on_one_Si": 15, "O_O_bonds": 0}, "structure_from_the_learned_potentials": {"cell_angstrom": [10.5, 10.5, 29.0], "elements": "O O O O O O Si O O O O Si O Si O O O O O O Si Si O O O Si O O Si Si O O Si O O O Si Si O O O Si O Si O Si O O O O O Si Si Si O O Si Si O Si O Si O Si O O O Si O O O Si O O O Hf O O O Hf Hf Hf O O O Hf Hf O O O O O O O O O O O Hf O O Hf O Hf O Hf O O Hf Hf O O Hf O O Hf Hf Hf O O O O O Hf Hf Hf O O O O O O Hf O O O Hf Hf O O Hf Hf O O O Ge O Ge O O O O O O Ge Ge Sr O O Sr O O O Ge O Ge", "tags": "1000110101101101010001000110101111010011010010111001100011011011001000101211222212112122121222211111122121122121211221122221211112122112111222121111111111111111111111", "positions_angstrom": [[10.291, 5.667, 12.585], [0.661, 9.747, 8.107], [6.392, 0.08, 5.843], [7.056, 6.276, 7.732], [0.251, 3.495, 10.968], [6.585, 4.339, 9.563], [3.548, 4.322, 8.354], [8.791, 10.009, 11.171], [1.014, 5.761, 5.484], [1.998, 9.186, 10.498], [3.998, 7.266, 14.457], [2.032, 4.522, 5.783], [3.201, 7.18, 11.502], [6.036, 9.189, 9.735], [0.21, 8.219, 5.989], [8.878, 2.175, 9.439], [8.786, 9.761, 6.832], [3.54, 5.34, 9.617], [6.623, 9.384, 8.257], [3.448, 2.837, 9.002], [7.683, 5.137, 8.663], [3.498, 8.706, 10.981], [4.848, 4.446, 7.385], [6.923, 8.059, 5.907], [3.56, 4.6, 5.132], [10.176, 6.531, 9.437], [5.937, 5.053, 12.115], [0.083, 6.417, 7.896], [1.52, 10.29, 9.399], [8.781, 2.547, 7.857], [7.053, 8.213, 10.597], [2.27, 4.815, 11.961], [8.602, 8.416, 11.063], [4.218, 9.645, 12.128], [0.452, 0.403, 5.729], [0.688, 3.521, 13.644], [10.4, 6.648, 6.286], [6.131, 1.59, 6.41], [1.056, 6.159, 10.18], [0.955, 7.865, 13.563], [1.228, 3.154, 5.334], [0.696, 4.361, 12.276], [7.602, 1.926, 6.969], [0.953, 1.858, 6.295], [9.704, 7.986, 9.959], [5.069, 4.354, 5.778], [8.823, 5.659, 9.716], [4.565, 8.498, 9.761], [5.794, 2.472, 11.278], [2.431, 1.623, 6.905], [10.278, 2.245, 7.35], [10.392, 0.598, 14.89], [10.019, 2.073, 10.607], [3.51, 1.493, 8.097], [5.62, 2.829, 5.458], [5.017, 1.381, 7.563], [8.703, 6.858, 16.379], [6.116, 3.972, 11.041], [8.871, 6.285, 5.799], [2.533, 5.906, 10.767], [0.673, 0.993, 10.137], [7.275, 6.494, 6.141], [9.54, 6.753, 14.957], [10.032, 7.027, 13.446], [2.263, 4.556, 7.395], [8.531, 4.134, 7.725], [5.874, 0.184, 10.344], [10.399, 9.663, 6.662], [6.222, 5.468, 5.386], [3.064, 0.186, 8.906], [8.883, 7.773, 12.54], [7.186, 9.444, 6.722], [5.187, 8.752, 16.646], [3.983, 10.162, 23.856], [5.378, 0.65, 17.902], [9.363, 7.795, 19.604], [9.219, 2.516, 21.855], [7.479, 7.722, 23.811], [7.485, 10.165, 23.859], [5.73, 3.763, 23.439], [5.61, 1.921, 19.509], [7.482, 1.105, 22.334], [9.379, 10.262, 13.888], [7.466, 1.3, 20.252], [3.98, 2.47, 23.806], [0.097, 0.121, 18.291], [3.985, 6.35, 22.333], [9.232, 10.486, 22.045], [2.34, 6.361, 18.057], [3.98, 4.913, 23.864], [8.852, 9.457, 18.537], [2.225, 2.509, 21.853], [0.485, 4.909, 23.868], [9.227, 7.763, 21.853], [5.734, 10.487, 22.041], [6.908, 3.426, 18.909], [7.743, 8.14, 16.285], [0.704, 9.01, 19.4], [2.47, 2.291, 19.54], [7.622, 6.781, 20.156], [1.589, 3.999, 19.463], [5.735, 9.015, 23.431], [5.728, 2.513, 21.85], [4.015, 6.938, 16.909], [7.48, 4.914, 23.868], [8.898, 2.65, 19.668], [4.712, 5.17, 16.198], [0.475, 2.467, 23.809], [9.229, 3.764, 23.443], [5.751, 7.486, 19.795], [5.734, 5.234, 22.049], [3.616, 8.652, 18.618], [7.482, 6.353, 22.338], [3.944, 6.646, 20.319], [9.175, 1.914, 12.006], [2.236, 9.012, 23.431], [0.486, 6.347, 22.336], [6.98, 9.584, 17.484], [2.049, 5.653, 14.889], [2.241, 7.759, 21.846], [7.475, 2.471, 23.811], [3.989, 7.72, 23.804], [9.233, 5.237, 22.056], [2.267, 7.62, 19.67], [3.982, 1.101, 22.331], [0.554, 5.145, 18.341], [0.462, 6.544, 20.11], [6.355, 9.213, 19.33], [6.952, 3.073, 16.103], [0.49, 7.718, 23.803], [3.935, 1.066, 20.308], [2.234, 5.231, 22.046], [9.233, 9.016, 23.436], [0.254, 1.457, 19.922], [7.426, 0.363, 16.028], [0.483, 10.158, 23.862], [6.319, 4.575, 17.314], [3.735, 10.194, 17.277], [4.152, 3.102, 18.781], [2.23, 10.483, 22.042], [0.481, 1.099, 22.336], [2.231, 3.763, 23.439], [0.604, 4.042, 16.642], [5.735, 7.762, 21.846], [0.144, 10.369, 16.297], [8.446, 0.451, 12.591], [9.082, 1.692, 17.85], [1.42, 4.024, 15.16], [9.398, 4.424, 19.114], [2.426, 8.299, 16.2], [3.826, 0.242, 15.298], [9.558, 1.995, 15.155], [7.837, 5.531, 16.561], [3.997, 1.685, 12.881], [5.253, 0.811, 11.885], [2.96, 1.357, 14.298], [5.696, 9.044, 14.334], [9.708, 6.908, 17.709], [6.697, 0.419, 12.961], [4.335, 4.805, 13.878], [5.601, 6.422, 18.129], [2.881, 2.983, 15.043], [2.149, 0.805, 18.064], [8.194, 1.902, 16.276], [1.303, 0.825, 14.077], [2.252, 7.453, 14.683]]}, "structure_after_r2SCAN": {"cell_angstrom": [10.5, 10.5, 29.0], "elements": "O O O O O O Si O O O O Si O Si O O O O O O Si Si O O O Si O O Si Si O O Si O O O Si Si O O O Si O Si O Si O O O O O Si Si Si O O Si Si O Si O Si O Si O O O Si O O O Si O O O Hf O O O Hf Hf Hf O O O Hf Hf O O O O O O O O O O O Hf O O Hf O Hf O Hf O O Hf Hf O O Hf O O Hf Hf Hf O O O O O Hf Hf Hf O O O O O O Hf O O O Hf Hf O O Hf Hf O O O Ge O Ge O O O O O O Ge Ge Sr O O Sr O O O Ge O Ge", "tags": "1000110101101101010001000110101111010011010010111001100011011011001000101211222212112122121222211111122121122121211221122221211112122112111222121111111111111111111111", "positions_angstrom": [[10.207, 5.409, 12.469], [0.661, 9.747, 8.107], [6.392, 0.08, 5.843], [7.056, 6.276, 7.732], [0.24, 3.363, 10.84], [6.607, 4.294, 9.56], [3.548, 4.322, 8.354], [8.646, 9.902, 11.098], [1.014, 5.761, 5.484], [2.011, 9.115, 10.458], [3.908, 6.866, 14.33], [2.032, 4.522, 5.783], [3.182, 7.111, 11.494], [6.015, 9.123, 9.72], [0.21, 8.219, 5.989], [8.84, 2.088, 9.407], [8.786, 9.761, 6.832], [3.536, 5.342, 9.6], [6.623, 9.384, 8.257], [3.448, 2.837, 9.002], [7.683, 5.137, 8.663], [3.496, 8.619, 10.956], [4.848, 4.446, 7.385], [6.923, 8.059, 5.907], [3.56, 4.6, 5.132], [10.174, 6.51, 9.435], [5.893, 4.992, 12.091], [0.083, 6.417, 7.896], [1.533, 10.242, 9.397], [8.781, 2.547, 7.857], [7.006, 8.074, 10.522], [2.247, 4.696, 11.887], [8.55, 8.305, 11.008], [4.222, 9.522, 12.109], [0.452, 0.403, 5.729], [0.724, 3.233, 13.467], [10.4, 6.648, 6.286], [6.131, 1.59, 6.41], [1.045, 6.126, 10.173], [0.872, 7.541, 13.51], [1.228, 3.154, 5.334], [0.686, 4.169, 12.173], [7.602, 1.926, 6.969], [0.953, 1.858, 6.295], [9.692, 7.971, 9.906], [5.069, 4.354, 5.778], [8.822, 5.642, 9.716], [4.542, 8.433, 9.713], [5.752, 2.411, 11.306], [2.431, 1.623, 6.905], [10.278, 2.245, 7.35], [10.331, 0.197, 14.756], [9.975, 1.948, 10.576], [3.51, 1.493, 8.097], [5.62, 2.829, 5.458], [5.017, 1.381, 7.563], [8.537, 6.36, 16.219], [6.109, 3.903, 11.031], [8.871, 6.285, 5.799], [2.512, 5.85, 10.76], [0.642, 0.883, 10.147], [7.275, 6.494, 6.141], [9.404, 6.364, 14.812], [9.932, 6.748, 13.35], [2.263, 4.556, 7.395], [8.531, 4.134, 7.725], [5.851, 0.103, 10.358], [10.399, 9.663, 6.662], [6.222, 5.468, 5.386], [3.064, 0.186, 8.906], [8.836, 7.546, 12.421], [7.186, 9.444, 6.722], [5.063, 8.226, 16.512], [3.778, 9.524, 23.671], [5.25, 0.079, 17.758], [9.15, 7.233, 19.455], [9.015, 1.878, 21.67], [7.275, 7.084, 23.626], [7.28, 9.527, 23.674], [5.526, 3.125, 23.254], [5.422, 1.355, 19.377], [7.277, 0.467, 22.149], [9.364, 9.914, 13.677], [7.282, 0.693, 20.058], [3.776, 1.831, 23.621], [-0.048, -0.462, 18.136], [3.781, 5.711, 22.148], [9.028, 9.847, 21.86], [2.158, 5.82, 17.854], [3.775, 4.274, 23.679], [8.713, 8.901, 18.366], [2.021, 1.871, 21.668], [0.281, 4.271, 23.683], [9.023, 7.125, 21.668], [5.53, 9.848, 21.856], [6.733, 2.844, 18.742], [7.56, 7.626, 16.141], [0.547, 8.423, 19.224], [2.285, 1.689, 19.398], [7.417, 6.194, 19.964], [1.37, 3.372, 19.212], [5.53, 8.376, 23.246], [5.524, 1.875, 21.666], [3.887, 6.377, 16.774], [7.276, 4.276, 23.683], [8.707, 2.062, 19.504], [4.618, 4.644, 16.028], [0.271, 1.829, 23.624], [9.025, 3.126, 23.258], [5.538, 6.937, 19.626], [5.529, 4.596, 21.864], [3.543, 8.044, 18.521], [7.278, 5.714, 22.154], [3.747, 6.01, 20.132], [9.14, 1.777, 11.967], [2.031, 8.373, 23.246], [0.282, 5.708, 22.151], [6.841, 9.085, 17.371], [1.993, 5.297, 14.863], [2.037, 7.12, 21.662], [7.27, 1.833, 23.626], [3.785, 7.082, 23.619], [9.029, 4.599, 21.871], [2.098, 7.028, 19.498], [3.777, 0.462, 22.146], [0.329, 4.6, 18.204], [0.263, 5.959, 19.925], [6.26, 8.631, 19.198], [6.805, 2.536, 15.924], [0.286, 7.079, 23.618], [3.754, 0.427, 20.123], [2.029, 4.593, 21.861], [9.028, 8.378, 23.251], [0.058, 0.844, 19.756], [7.299, -0.181, 15.834], [0.279, 9.52, 23.677], [6.217, 4.038, 17.157], [3.586, 9.607, 17.148], [3.951, 2.524, 18.677], [2.026, 9.845, 21.857], [0.277, 0.461, 22.151], [2.027, 3.125, 23.254], [0.314, 3.655, 16.414], [5.53, 7.124, 21.662], [0.025, 9.889, 16.116], [8.392, 0.317, 12.555], [8.914, 1.123, 17.676], [1.313, 3.674, 15.063], [9.18, 3.842, 18.922], [2.356, 7.921, 16.12], [3.746, -0.168, 15.195], [9.423, 1.556, 14.998], [7.695, 5.01, 16.337], [3.946, 1.518, 12.897], [5.235, 0.702, 11.912], [2.896, 1.016, 14.276], [5.67, 8.675, 14.246], [9.512, 6.375, 17.559], [6.66, 0.309, 12.975], [4.251, 4.342, 13.751], [5.455, 5.845, 17.97], [2.747, 2.604, 15.069], [1.996, 0.21, 17.919], [8.046, 1.365, 16.107], [1.249, 0.488, 13.977], [2.184, 7.088, 14.592]]}, "run_times": ["melt and quench of 2 cells with the learned potential PET-MAD, 64 runs (166 atoms): 2,012 to 7,295 s each on 4 vCPUs (AMD EPYC, Intel Xeon).", "r²SCAN relaxation, 128 runs (166 atoms): 103 to 1,021 s each on 16 vCPUs (AMD EPYC, Intel Xeon).", "HSE06 single point, 4 runs (166 atoms): 735 to 802 s each on 16 vCPUs (AMD EPYC, Intel Xeon)."]}